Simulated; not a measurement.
{"material": "amorphous SiO₂/largely crystalline HfO₂ with an oxide layer of 75% Sr and 25% Ta", "family": "dipole layers between amorphous silica and largely crystalline hafnia", "design": {"dopant": "Sr", "codopant": "Ta", "share": 25}, "added_cations_1e14_per_cm2": {"Sr": 5.44, "Ta": 1.81}, "method": "Learned potentials made this structure. NEP89 quenched the two films, and PET-MAD relaxed them, and then, with every mass set to 25 u, melted the middle of the stack at 5000 K, held it at 3200 K for 4.5 ps, cooled it to 1400 K in 9 ps and then to 100 K, and relaxed it. r²SCAN at 500 eV (PAW, Γ point, dipole correction) then relaxed it for up to 12 steps, towards 0.12 eV/Å. Atoms tagged 0 stayed where the potentials put them, and those tagged 2 moved as one body. The undoped stacks' and crystalline oxides' values were calculated beforehand in the DFT code, with the same PAW files. A threshold shift is the vacuum step of a blank, which is the same stack with a layer of HfO₂, less this stack's.", "check_against_measurements": "This method missed its check: for six elements, differences between mean shifts were 0.32 V off, where 0.25 was allowed and predicting no change gives 0.44. That supports a large change's direction, and not its size. The other quantities are unchecked. Measured with Sr alone, in other stacks: the most negative of five caps of unknown dose (Kirsch et al., Applied Physics Letters, 2008), whose shifts were 0.25 to 0.6 V in size (Sivasubramani et al., VLSI Symposium 2007).", "limits": "There is no silicon channel, gate metal or fixed charge, and the layer was put at the interface by hand. The potentials have no explicit long-range electrostatics. PET-MAD's energies favour large dipoles more than r²SCAN's do, so it probably exaggerates differences between layers. The slab's free faces can set its gap. The melt's height is fixed by an assumed volume for each oxide, which the added thickness mostly repeats.", "note": "This is one small glass. Its step scatters from glass to glass by 0.6 to 1.2 V, depending on the layer, so only the mean of many is a prediction. A state's shares are as the DFT code divides it among the atoms, and another division would give other shares.", "zero_of_the_shifts": "The blank only adds HfO₂ to HfO₂, which should shift nothing, yet its vacuum step lies 0.26 ± 0.05 V from that of the stack with no layer, for an unknown cause. So the zero of these shifts is unsure by about that much, and those from the blank were mostly more negative than the measured ones.", "threshold_shift_of_all_cells_V": {"mean": -0.908, "standard_error": 0.078, "cells": 128, "mean_from_the_stack_with_no_layer": -0.643}, "r2SCAN": {"vacuum_step_hafnia_less_silica_eV": -1.305, "slab_gap_eV": 3.941, "highest_filled_state_shares": {"Si": 0.04, "O": 0.95, "Hf": 0.0, "Sr": 0.01, "Ta": 0.0}, "lowest_empty_state_shares": {"Si": 0.01, "O": 0.52, "Hf": 0.27, "Sr": 0.04, "Ta": 0.15}, "threshold_shift_V": -1.0, "largest_force_left_eV_per_angstrom": 0.1, "dopants": {"Sr": {"effective_coordination_number": 5.16, "oxygen_bond_angstrom": 2.522, "share_of_its_oxygens_on_Si": 0.42, "share_of_its_oxygens_on_Hf": 0.58}, "Ta": {"effective_coordination_number": 4.0, "oxygen_bond_angstrom": 1.867, "share_of_its_oxygens_on_Si": 0.0, "share_of_its_oxygens_on_Hf": 0.75}}, "Si_O_Si_bridges": 44, "oxygens_on_one_Si": 8, "O_O_bonds": 0}, "structure_from_the_learned_potentials": {"cell_angstrom": [10.5, 10.5, 29.0], "elements": "Si O Si Si Si O O Si O O Si O O O O O Si O Si O O O O Si O Si Si O O O O Si O O O Si Si Si O O O Si Si Si Si O Si O O O O O O Si O O Si O O O O O O O O O Si O O Si O O Hf Hf O O O O Hf O Hf O O O O O O O Hf O O O O Hf Hf O O O Hf Hf O O Hf Hf O O O Hf O O O O O O O Hf Hf O Hf O O O O O O O O Hf O Hf O Hf Hf O O Hf O Hf O Hf O Hf Hf O Sr Sr Ta Sr O O Sr O O O O O O O Ta O Sr Sr O", "tags": "0001010000011000011101010110001101000011101101101010110000110100111010112122212111221112112122221221222122112211222122111122111212112112212211111111111111111111111", "positions_angstrom": [[4.517, 4.554, 6.009], [3.075, 4.313, 6.702], [4.161, 9.939, 6.026], [5.412, 10.064, 10.813], [8.043, 7.101, 6.092], [4.355, 0.556, 10.039], [4.951, 3.144, 5.353], [3.866, 0.668, 8.507], [1.1, 3.578, 8.369], [8.564, 9.489, 8.458], [5.426, 1.963, 6.37], [1.278, 7.866, 12.652], [9.094, 9.154, 11.292], [9.339, 2.092, 8.097], [1.422, 2.11, 6.262], [8.844, 5.83, 5.495], [1.598, 0.598, 6.843], [5.348, 10.294, 12.369], [8.176, 5.552, 14.966], [6.915, 10.307, 10.225], [9.036, 8.365, 6.154], [5.547, 6.337, 11.839], [6.899, 2.22, 6.935], [9.705, 5.302, 11.032], [2.257, 0.732, 8.321], [4.304, 7.345, 11.52], [2.374, 7.479, 13.81], [7.51, 6.721, 7.59], [4.508, 1.939, 7.724], [8.569, 0.456, 6.201], [2.89, 6.924, 10.791], [0.098, 10.032, 11.162], [5.689, 4.797, 7.116], [7.546, 4.399, 13.956], [2.621, 10.382, 5.807], [6.006, 6.187, 7.888], [9.541, 4.578, 6.211], [8.461, 1.982, 6.716], [7.535, 1.959, 12.863], [5.997, 5.804, 9.455], [0.794, 0.3, 12.344], [9.264, 9.726, 6.99], [6.605, 5.472, 10.929], [1.377, 7.518, 11.046], [1.624, 3.633, 6.816], [9.742, 0.593, 10.18], [8.481, 10.026, 9.986], [5.227, 0.574, 5.555], [4.929, 8.514, 10.591], [0.638, 4.596, 5.952], [8.194, 5.912, 11.036], [5.017, 7.252, 7.168], [1.067, 8.956, 10.36], [6.686, 3.273, 13.012], [9.304, 4.631, 7.844], [4.519, 5.859, 5.018], [5.155, 7.275, 5.541], [0.322, 10.137, 7.035], [3.846, 7.616, 13.08], [6.526, 3.977, 11.489], [6.736, 7.377, 5.157], [5.198, 3.178, 13.675], [4.384, 8.617, 5.12], [4.37, 9.854, 7.666], [0.276, 6.425, 10.552], [9.731, 3.864, 10.251], [0.56, 4.925, 13.858], [8.979, 3.137, 5.694], [1.716, 7.852, 18.343], [10.008, 3.449, 8.73], [7.848, 5.119, 16.524], [9.848, 5.584, 14.774], [3.635, 2.92, 22.462], [2.07, 6.648, 19.901], [8.878, 1.509, 21.976], [3.637, 1.548, 23.936], [1.888, 4.038, 22.159], [3.686, 0.192, 19.691], [0.136, 2.923, 22.457], [6.649, 2.815, 16.241], [5.339, 1.326, 19.862], [3.598, 1.514, 15.952], [5.384, 1.509, 21.976], [3.633, 6.807, 23.907], [0.178, 2.614, 20.295], [0.169, 7.862, 20.36], [7.094, 2.653, 20.286], [1.89, 9.294, 22.148], [5.402, 6.614, 19.681], [7.274, 5.449, 19.508], [7.136, 4.368, 23.98], [10.241, 5.42, 19.636], [3.632, 4.365, 23.982], [0.139, 8.178, 22.428], [5.384, 5.516, 23.546], [8.884, 4.035, 22.165], [7.157, 0.13, 20.018], [3.642, 9.604, 23.966], [8.889, 0.253, 23.554], [0.156, 9.137, 18.731], [5.384, 4.036, 22.17], [0.138, 4.368, 23.974], [7.138, 8.174, 22.432], [3.662, 4.034, 18.568], [0.135, 6.808, 23.9], [5.381, 6.763, 21.954], [3.627, 2.685, 20.295], [8.79, 6.67, 19.919], [5.393, 9.292, 22.151], [1.888, 6.767, 21.95], [3.304, 4.194, 16.439], [3.801, 5.393, 20.063], [7.133, 1.55, 23.937], [0.14, 9.605, 23.966], [0.138, 1.549, 23.927], [8.813, 1.436, 19.857], [3.64, 8.175, 22.429], [7.133, 6.808, 23.908], [7.05, 3.959, 17.997], [1.911, 5.169, 18.515], [5.599, 7.986, 18.191], [8.858, 2.938, 18.396], [8.88, 6.764, 21.95], [7.142, 9.605, 23.971], [5.262, 2.634, 18.288], [1.872, 5.891, 14.053], [10.473, 0.121, 20.119], [1.887, 5.516, 23.538], [8.819, 8.038, 18.426], [7.133, 2.922, 22.463], [10.487, 8.859, 16.52], [7.123, 9.196, 18.629], [8.885, 5.516, 23.54], [1.972, 2.593, 18.247], [7.054, 7.95, 20.321], [5.391, 0.254, 23.555], [1.892, 1.511, 21.974], [0.245, 3.825, 18.63], [8.888, 9.293, 22.148], [1.891, 0.254, 23.552], [5.778, 0.179, 17.858], [1.918, 1.16, 19.783], [1.875, 2.847, 16.078], [3.684, 7.851, 20.27], [9.799, 1.905, 13.293], [3.835, 1.173, 13.407], [9.845, 0.034, 16.212], [1.015, 6.502, 16.504], [0.612, 1.245, 15.616], [8.782, 10.471, 14.77], [7.135, 9.161, 13.643], [0.376, 4.01, 16.673], [1.472, 0.03, 18.128], [7.432, 6.92, 14.631], [5.793, 0.14, 15.107], [10.301, 4.777, 12.448], [5.3, 5.197, 17.993], [1.168, 3.464, 14.184], [5.462, 1.382, 16.376], [2.501, 8.088, 15.259], [3.498, 9.281, 17.506], [5.178, 5.13, 15.231], [8.877, 0.129, 17.928]]}, "structure_after_r2SCAN": {"cell_angstrom": [10.5, 10.5, 29.0], "elements": "Si O Si Si Si O O Si O O Si O O O O O Si O Si O O O O Si O Si Si O O O O Si O O O Si Si Si O O O Si Si Si Si O Si O O O O O O Si O O Si O O O O O O O O O Si O O Si O O Hf Hf O O O O Hf O Hf O O O O O O O Hf O O O O Hf Hf O O O Hf Hf O O Hf Hf O O O Hf O O O O O O O Hf Hf O Hf O O O O O O O O Hf O Hf O Hf Hf O O Hf O Hf O Hf O Hf Hf O Sr Sr Ta Sr O O Sr O O O O O O O Ta O Sr Sr O", "tags": "0001010000011000011101010110001101000011101101101010110000110100111010112122212111221112112122221221222122112211222122111122111212112112212211111111111111111111111", "positions_angstrom": [[4.517, 4.554, 6.009], [3.075, 4.313, 6.702], [4.161, 9.939, 6.026], [5.34, 10.095, 10.868], [8.043, 7.101, 6.092], [4.345, 0.598, 10.037], [4.951, 3.144, 5.353], [3.866, 0.668, 8.507], [1.1, 3.578, 8.369], [8.564, 9.489, 8.458], [5.426, 1.963, 6.37], [1.093, 7.865, 12.629], [9.067, 9.093, 11.265], [9.339, 2.092, 8.097], [1.422, 2.11, 6.262], [8.844, 5.83, 5.495], [1.598, 0.598, 6.843], [5.277, 10.404, 12.412], [7.84, 5.7, 15.137], [6.851, 10.215, 10.25], [9.036, 8.365, 6.154], [5.442, 6.424, 11.854], [6.899, 2.22, 6.935], [9.586, 5.337, 11.008], [2.257, 0.732, 8.321], [4.148, 7.374, 11.596], [2.122, 7.521, 13.854], [7.51, 6.721, 7.59], [4.508, 1.939, 7.724], [8.569, 0.456, 6.201], [2.772, 6.918, 10.821], [0.024, 10.023, 11.18], [5.689, 4.797, 7.116], [7.148, 4.627, 14.09], [2.621, 10.382, 5.807], [6.006, 6.187, 7.888], [9.541, 4.578, 6.211], [8.461, 1.982, 6.716], [7.383, 2.154, 13.058], [5.905, 5.844, 9.456], [0.69, 0.28, 12.385], [9.264, 9.726, 6.99], [6.48, 5.531, 10.946], [1.262, 7.525, 11.028], [1.624, 3.633, 6.816], [9.641, 0.595, 10.229], [8.426, 9.981, 9.999], [5.227, 0.574, 5.555], [4.726, 8.591, 10.705], [0.638, 4.596, 5.952], [8.076, 5.932, 10.972], [5.017, 7.252, 7.168], [1.021, 8.985, 10.355], [6.461, 3.426, 13.112], [9.304, 4.631, 7.844], [4.519, 5.859, 5.018], [5.155, 7.275, 5.541], [0.322, 10.137, 7.035], [3.631, 7.557, 13.161], [6.37, 4.059, 11.554], [6.736, 7.377, 5.157], [4.93, 3.288, 13.667], [4.384, 8.617, 5.12], [4.37, 9.854, 7.666], [0.172, 6.437, 10.504], [9.71, 3.886, 10.25], [0.219, 5.032, 13.946], [8.979, 3.137, 5.694], [1.298, 8.01, 18.474], [10.008, 3.449, 8.73], [7.538, 5.242, 16.697], [9.509, 5.689, 14.858], [3.179, 3.03, 22.588], [1.642, 6.79, 20.025], [8.422, 1.619, 22.102], [3.181, 1.657, 24.062], [1.432, 4.147, 22.285], [3.213, 0.339, 19.738], [-0.32, 3.033, 22.583], [6.13, 3.09, 16.34], [4.892, 1.452, 19.987], [3.233, 1.636, 16.034], [4.928, 1.619, 22.102], [3.177, 6.917, 24.033], [-0.258, 2.748, 20.392], [-0.277, 7.948, 20.488], [6.648, 2.771, 20.411], [1.434, 9.404, 22.274], [4.95, 6.751, 19.799], [6.802, 5.585, 19.667], [6.68, 4.478, 24.106], [9.699, 5.561, 19.574], [3.176, 4.475, 24.108], [-0.317, 8.287, 22.554], [4.928, 5.625, 23.671], [8.428, 4.144, 22.291], [6.703, 0.256, 20.127], [3.185, 9.713, 24.092], [8.432, 0.363, 23.679], [-0.307, 9.243, 18.889], [4.927, 4.145, 22.296], [-0.318, 4.478, 24.1], [6.682, 8.284, 22.558], [3.231, 4.166, 18.689], [-0.321, 6.917, 24.026], [4.925, 6.872, 22.08], [3.174, 2.807, 20.419], [8.321, 6.807, 20.047], [4.937, 9.402, 22.276], [1.432, 6.877, 22.075], [2.904, 4.329, 16.56], [3.36, 5.527, 20.185], [6.677, 1.659, 24.063], [-0.316, 9.715, 24.092], [-0.318, 1.658, 24.053], [8.371, 1.552, 19.97], [3.184, 8.285, 22.555], [6.677, 6.918, 24.034], [6.627, 4.127, 18.139], [1.464, 5.286, 18.661], [5.124, 8.136, 18.313], [8.405, 3.042, 18.508], [8.424, 6.874, 22.076], [6.686, 9.714, 24.097], [4.84, 2.76, 18.42], [1.544, 5.98, 14.183], [10.052, 0.225, 20.282], [1.431, 5.625, 23.664], [8.366, 8.194, 18.569], [6.677, 3.031, 22.589], [10.089, 8.941, 16.655], [6.66, 9.322, 18.74], [8.429, 5.625, 23.666], [1.562, 2.716, 18.342], [6.584, 8.09, 20.439], [4.935, 0.363, 23.68], [1.435, 1.621, 22.1], [-0.204, 3.939, 18.696], [8.432, 9.402, 22.274], [1.435, 0.363, 23.678], [5.362, 0.315, 17.942], [1.455, 1.305, 19.894], [1.498, 2.967, 16.17], [3.233, 7.986, 20.409], [9.648, 1.849, 13.367], [3.68, 1.241, 13.444], [9.595, 0.176, 16.403], [0.664, 6.64, 16.591], [0.384, 1.3, 15.655], [8.532, 10.621, 14.954], [6.858, 9.304, 13.901], [-0.033, 4.092, 16.747], [0.919, 0.21, 18.186], [7.142, 7.106, 14.87], [5.465, 0.375, 15.183], [10.057, 4.914, 12.493], [4.868, 5.34, 18.125], [0.814, 3.566, 14.274], [5.07, 1.562, 16.496], [2.198, 8.216, 15.27], [3.025, 9.476, 17.563], [4.822, 5.185, 15.296], [8.51, 0.27, 18.069]]}, "run_times": ["melt and quench of 2 cells with the learned potential PET-MAD, 64 runs (163 atoms): 2,571 to 5,003 s each on 4 vCPUs (AMD EPYC, Intel Xeon).", "r²SCAN relaxation, 128 runs (163 atoms): 130 to 856 s each on 16 vCPUs (AMD EPYC, Intel Xeon).", "HSE06 single point, 4 runs (163 atoms): 419 to 709 s each on 16 vCPUs (AMD EPYC, Intel Xeon)."]}